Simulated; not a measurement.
{"formula": "RbH5P2O8", "space_group": "C2/c", "property": "band gap", "method": {"name": "HSE06, without phonons or spin–orbit coupling, but for the values that name the coupling", "program": "dft"}, "values": {"band_gap_eV": 7.62, "gap_type": "direct", "valence_top_at": "Γ", "conduction_bottom_at": "Γ", "least_direct_gap_eV": 7.62, "band_gap_with_spin_orbit_eV": 7.62}, "structure": {"cell": {"a": 10.263, "b": 7.778, "c": 9.578, "beta": 102.03}, "sites": [["Rb", "4a", 0, 0, 0], ["H", "4e", 0, 0.304, 0.25], ["H", "8f", 0.1574, 0.4599, 0.4804], ["H", "8f", 0.181, 0.2619, 0.8209], ["P", "8f", 0.1822, 0.4469, 0.1981], ["O", "8f", 0.0819, 0.2994, 0.1777], ["O", "8f", 0.1497, 0.4153, 0.5766], ["O", "8f", 0.179, 0.1311, 0.8136], ["O", "8f", 0.1897, 0.4573, 0.8368]], "relaxed_in": "r²SCAN", "starting_structure": "a calculated one from the Materials Project"}, "ground_state": {"method": "r²SCAN", "program": "dft", "energy_above_hull_meV_per_atom": 0, "band_gap_eV": 6.48, "magnetic_order": "none"}, "notes_on_the_results": {"notes": ["Spin–orbit coupling doesn't change the gap in r²SCAN on this structure, and so is taken not to change HSE06's."], "on_the_method": {"known_error": "In our tests on 19 crystals other than halides to which it gave over 6 eV, HSE06 missed the measured gap, mostly an edge of absorption, by 0.65 eV on average, and was usually too narrow."}}, "run_times": {"this_property": ["HSE06 single point with band energies (32 atoms, 16 k-points, bands at 4 k-points): 25 s on 16 vCPUs (AMD EPYC).", "r²SCAN+SOC single point with band energies (32 atoms, 30 k-points, with a search for the band edges over many further k-points): 24 s on 16 vCPUs (AMD EPYC).", "Together these used 13 vCPU-minutes.", "Of these, the runs added for a study of the band edges with spin–orbit coupling (methods run: r²SCAN+SOC) used 6.4 vCPU-minutes.", "A calculation may also rest on runs that weren't added for it."]}}